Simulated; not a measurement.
{"formula": "AgSbCl6", "space_group": "P4_2/m", "property": "Mössbauer parameters", "of": {"nucleus": "121Sb"}, "method": {"name": "r²SCAN+rVV10", "program": "dft", "known_error": "In our tests its isomer shifts missed 16 measured ones by 0.5 mm/s on average, and its quadrupole couplings missed 83 measured ones of various elements, three of them Sb's, by 10% in the median."}, "notes": ["The parameters are for atoms at rest. Velocities are for the γ ray of 37.13 keV. The coupling is eQVzz, for the ground level's tabulated quadrupole moment Q of −543 mb (Stone, IAEA, INDC(NDS)-0833, 2021).", "The isomer shift is against InSb, from the density at the nucleus by a straight line that is fitted to the measured shifts of 16 sites. In our tests that line put InSb itself at +0.47 mm/s, and not at zero. How well it ranks similar crystals hasn't been tested.", "Spin–orbit coupling is left out, which can move the gradients at and beside Sb. In our tests it moved some heavy elements' by next to nothing, and Bi's in Bi₂Se₃ by over half.", "The remaining notes are on the crystal's structure and ground state.", "r²SCAN+rVV10 puts Cu's and Ag's filled d levels too high, so such a compound's gap is typically 1 to 2 eV too narrow, and can close."], "values": {"sites": {"Sb": {"isomer_shift_mm_per_s": 4.37, "quadrupole_coupling_mm_per_s": 1.35, "Vzz_1e21_V_per_m2": -3.07, "asymmetry": 0.07, "Vzz_axis": "at right angles to c (towards a neighbouring Cl)"}}}, "structure": {"cell": {"a": 6.114, "c": 10.81}, "sites": [["Ag", "2e", 0, 0, 0.25], ["Sb", "2c", 0, 0.5, 0], ["Cl", "4j", 0.2385, 0.1928, 0], ["Cl", "8k", 0.2231, 0.6662, 0.1575]], "relaxed_in": "r²SCAN+rVV10", "starting_structure": "a calculated one, made by putting other elements into a structure from the Materials Project or the Crystallography Open Database and relaxing it with the learned potential PET-OMat"}, "ground_state": {"method": "r²SCAN+rVV10", "program": "dft", "energy_above_hull_meV_per_atom": 0, "magnetic_order": "none"}, "notes_on_the_results": {"notes": ["By Löwdin's projections, Sb's valence shell holds 1.29 s and 2.18 p electrons, of which the p orbital along the axis of Vzz holds 0.73 electrons, and the two across it 0.72 each on average. These counts move charge from anions to cations, so they compare only between sites with like neighbours, and to about 0.03 electron. In our tests an imbalance of under 0.2 electron followed the gradient poorly. In a few test crystals an s electron was worth about −19 mm/s of shift, and a p electron +1."]}, "run_times": {"this_property": ["r²SCAN+rVV10 single point with electric field gradients (16 atoms, 100 k-points): 9 s on 16 vCPUs (Intel Xeon).", "r²SCAN+rVV10 single point (16 atoms, 100 k-points): 13 s on 16 vCPUs (Intel Xeon).", "Together these used 5.9 vCPU-minutes."]}}